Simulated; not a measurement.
{"formula": "Na2CdPdCl6", "space_group": "P1", "property": "refractive index and optical absorption", "method": {"name": "r²SCAN+rVV10 by independent particles, moved to HSE06's gap, without excitons, local fields, phonons or spin–orbit coupling", "program": "dft", "known_error": "In our tests on 54 crystals with direct gaps over 1.2 eV, it missed the refractive index measured below the gap by 3% on average, while Abbe numbers were about a quarter too high, and absorption near the edge was often only half the measured."}, "notes": ["If this gap lies between the filled and the empty d levels of Pd, excitations within that shell can absorb light far below it.", "The onsets share the error of HSE06's gap. We have no test on such crystals, and in our tests on nine compounds of Pd, Pt or Ir without moments, none an oxide, fluoride or chloride, HSE06 missed the measured gap by 0.3 eV on average, either way.", "Coordinates of k are in the reciprocal axes of the conventional cell.", "The remaining notes are on the crystal's structure and ground state.", "In our tests on compounds of Rh, Ir, Pd, Pt or Au with oxygen or a halogen, the gap in r²SCAN+rVV10 was typically 30 to 50% narrower than HSE06's, which may itself be too wide."], "caution": "The crystal's structure or ground state is in some doubt; see the notes after the results.", "values": {"refractive_index_at_long_wavelengths": 1.86, "electronic_permittivity": 3.45, "refractive_index_at_589_nm": 1.93, "refractive_index_at_589_nm_by_polarisation": {"at 58° from a": 1.79, "at 30° from b": 1.97, "at 42° from a": 2.02}, "birefringence_at_long_wavelengths": 0.192, "birefringence_at_589_nm": 0.234, "abbe_number": 11, "onset_of_direct_absorption_at_1_per_μm_eV": 2.81, "onset_above_band_gap_eV": 0.14, "onset_of_direct_absorption_at_10_per_μm_eV": 2.88, "direct_absorption_at_589_nm_per_μm": 0, "efficiency_of_an_ideal_solar_cell_0.5_μm_thick_by_direct_absorption_percent": 5.5}, "structure": {"cell": {"a": 6.373, "b": 6.905, "c": 6.852, "alpha": 63.57, "beta": 65.49, "gamma": 89.38}, "sites": [["Na", "1a", 0, 0, 0], ["Na", "1a", 0.4743, 0.504, 0.015], ["Cd", "1a", 0.7842, 0.4099, 0.4278], ["Pd", "1a", 0.2945, 0.926, 0.4141], ["Cl", "1a", 0.0703, 0.1635, 0.2674], ["Cl", "1a", 0.1962, 0.6975, 0.2832], ["Cl", "1a", 0.381, 0.164, 0.5391], ["Cl", "1a", 0.5461, 0.7126, 0.5338], ["Cl", "1a", 0.695, 0.2139, 0.8596], ["Cl", "1a", 0.8854, 0.633, -0.0119]], "relaxed_in": "r²SCAN+rVV10", "starting_structure": "a calculated one from the Alexandria database"}, "ground_state": {"method": "r²SCAN+rVV10", "program": "dft", "energy_above_hull_meV_per_atom": 64, "magnetic_order": "none"}, "notes_on_the_results": {"notes": ["Every transition is moved up by 1.28 eV, which makes the least direct gap 2.81 eV, as in HSE06. The band gap in HSE06 is 2.67 eV, and without phonons nothing is absorbed between the two.", "The transition across r²SCAN+rVV10's least direct gap, at the zone-boundary point k = (0.5, −0.5, 0), is forbidden or nearly so: its Kane energy 2|p|²/m is under 0.01 eV. No transition at that point up to 3.0 eV higher has a mean Kane energy of 1 eV. But absorption is strong just above that gap, so the transition across the least direct gap doesn't describe the edge.", "The polarisations' onsets lie close together: their spread, from where one reaches 1 per μm to where all do, is 0.04 eV.", "Up to 10 eV, the mean ε₂, smoothed by 0.1 eV, has peaks of 0.88 at 2.9 eV, 0.31 at 3.5 eV, 2.8 at 4.4 eV and 2.9 at 6.0 eV.", "Sunlight (AM1.5G) offers 4.3 mA/cm² above the band gap of 2.67 eV, of which a film 500 nm thick on a mirror, with no reflection at its front, absorbs 2.5 by direct transitions. With only the radiative loss of a perfect absorber with that gap, a film's efficiency would be 5.5%.", "The remaining notes are on the crystal's structure and ground state.", "The crystal's relaxation moved far from the starting structure."]}, "run_times": {"this_property": ["HSE06 single point with band energies (10 atoms, 64 k-points, bands at 3 k-points): 35 s on 16 vCPUs (Intel Xeon).", "r²SCAN+rVV10 single point with independent-particle optics (10 atoms, 80 k-points, 99 bands, k·p interpolation between the k-points): 88 s on 4 vCPUs (Intel Xeon).", "r²SCAN+rVV10 single point with independent-particle optics (10 atoms, 80 k-points, 1 k-point for the optics, 23 empty bands): 74 s on 4 vCPUs (Intel Xeon).", "Together these used 20 vCPU-minutes."]}}